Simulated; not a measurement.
{"formula": "NdNi2P2", "space_group": "I4/mmm", "property": "relaxed structure and formation energy", "method": {"name": "r²SCAN", "program": "our DFT code", "known_error": "On compounds of trivalent lanthanides with 4f in the core in our tests, it missed measured volumes by 1.5% and five formation enthalpies by 0.1 eV per atom on average. Its competing phases and elements may have used one too. Put on one zero, their energies agreed within 0.13 meV per atom in nine of ten, but about one magnetic run in fifty ended in another state."}, "notes": ["A learned potential took the relaxation's first steps, and DFT finished it. No distortion of lower symmetry was looked for, except any that an order of spins or orbitals brings, so the crystal may be unstable against one.", "The hull is built from a list of measured and predicted phases of these elements, in the same method. Most of those were relaxed by a learned potential and then loosely by DFT, which in a few left the potential's cell as it was.", "The states at the Fermi level are averaged over about 0.1 eV.", "The formation energy is relative to double hcp Nd, ferromagnetic fcc Ni and black P (measured enthalpies usually start from red P or else from white P, which lies higher).", "The relaxed crystal is itself among the listed phases, one from the Materials Project.", "Nd is calculated as trivalent, with its 4f electrons held in the core, so their moment and levels are left out. Its PAW file is pslibrary's, regenerated with an added f projector that was set by agreement with VASP.", "Holding 4f in the core leaves false steps in formation energy from one lanthanide to the next. The energy above the hull mostly cancels these steps. A frozen 4f shell overstates the lanthanides' contraction. In our r²SCAN tests against measured cells, insulators' volumes were typically 2% too large with Pr or Nd and 1 to 2% too small with Dy to Tm, against 0.5% too large with Y, La or Lu."], "structure": {"cell": {"a": 3.943, "c": 9.492}, "sites": [["Nd", "2a", 0, 0, 0], ["Ni", "4d", 0, 0.5, 0.25], ["P", "4e", 0, 0, 0.3702]], "relaxed_in": "r²SCAN", "before_relaxation": {"source": "a calculated one from the Materials Project", "space_group": "I4/mmm", "cell": {"a": 3.94, "c": 9.485}, "sites": [["Nd", "2a", 0, 0, 0], ["Ni", "4d", 0, 0.5, 0.25], ["P", "4e", 0, 0, 0.3706]]}}, "values": {"formation_energy_eV_per_atom": -1.062, "energy_above_hull_meV_per_atom": 0, "band_gap_eV": 0.0, "states_at_fermi_level_per_eV_per_atom": 0.34, "unenhanced_sommerfeld_coefficient_mJ_per_K2_per_mol_of_atoms": 0.8, "density_g_per_cm3": 7.28, "volume_Å3_per_atom": 14.76, "magnetic_order_without_4f_moments": "none", "dimensions_of_bonding": 3, "is_polar": false, "nearest_neighbours_Å": {"Ni–P": 2.28, "Nd–P": 3.05}, "neighbours": {"Nd": "8 P at 3.05 Å and 8 Ni at 3.09 Å [2 more P at 3.51 Å]", "Ni": "4 P at 2.28 Å, 4 Ni at 2.79 Å and 4 Nd at 3.09 Å [NiP₄ tetrahedron, angles 105 to 120°]", "P": "4 Ni at 2.28 Å, 1 P at 2.46 Å and 4 Nd at 3.05 Å"}, "shortest_distances_of_other_pairs_Å": {"Nd–Nd": 3.94}, "lowest_mixture_of_other_formulas": [{"formula": "Nd2Ni3P4", "space_group": "P-4m2", "share_of_atoms": 0.45, "formation_energy_eV_per_atom": -1.1, "structure_is_by_analogy": true}, {"formula": "NdNi5P3", "space_group": "Cmcm", "share_of_atoms": 0.45, "formation_energy_eV_per_atom": -0.847, "structure_is_by_analogy": true}, {"formula": "NdP", "space_group": "Fm-3m", "share_of_atoms": 0.1, "formation_energy_eV_per_atom": -1.793, "structure_is_from": "the Materials Project"}], "energy_above_that_mixture_meV_per_atom": -7}, "notes_on_the_results": {"notes": ["Another structure of this formula, one built by analogy with a form of NdNi₂As₂, in space group P4/nmm, lies 8 meV per atom above the crystal.", "No lower state came from starting with parallel spins."]}, "run_times": {"relaxation_and_ground_state": ["The learned potential PET-OMat, first guess at the structure, which DFT may not use (5 atoms): 7 s on 4 vCPUs (Intel Xeon).", "Our DFT code, r²SCAN single point, 5 runs (5 atoms): from 4 s (512 k-points, light settings) to 7 s (128 k-points, spin-polarised) on 4 vCPUs (AMD EPYC), summing to 29 s.", "Our DFT code, r²SCAN relaxation (5 atoms, 512 k-points, 4 steps): 11 s on 4 vCPUs (AMD EPYC).", "Our DFT code, r²SCAN single point with band energies (5 atoms, 600 k-points, bands at 284 k-points): 6 s on 4 vCPUs (AMD EPYC).", "Together these used 3.5 vCPU-minutes."]}}